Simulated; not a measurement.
{"formula": "BaCu2SnS4", "space_group": "P3_121", "property": "point defect", "of": {"defect": "La on Ba's site"}, "method": {"name": "DD-RSH-CAM supercell at one k-point, with the atoms held where r²SCAN left them after a search in PBEsol, and corrected for its size", "program": "VASP 6.6.1, with our DFT code for the band gap and the permittivities, and pydefect 0.10.1 for the correction", "known_error": "Seventeen donors' levels were 0.19 eV from measured ones on average, but the six deeper than 0.1 eV were 0.4 off and the worst 1.7."}, "notes": ["Charges from +1 to −3 were calculated, in a supercell of 72 atoms whose images lie 11.1 Å apart. There, at one mean-value k-point, away from Γ, VASP relaxed 20 defect structures with PBEsol, and then, with r²SCAN, the best at each charge that the defect held. A relaxation stops, often at its first step in the second functional, once it is predicted to gain under 4 meV more in the first or 8 meV in the second, and that gain is counted. One that runs out of steps may have up to 50 meV left. The size correction (after Kumagai and Oba) uses a static permittivity of 11.2 to 11.8 by axis.", "Where La has a partly filled d or f shell, its levels are less sure, since its structures and spins come from semilocal functionals, and a hybrid too can misplace such a shell.", "This La has its usual valence at a charge of +1, so at −1 the last electrons may be trapped on the host's atoms beside it. Only the nearest neighbours are listed, so longer bonds may be left out.", "The remaining notes are on the crystal's structure and ground state.", "r²SCAN puts Cu's and Ag's filled d levels too high, so such a compound's gap is typically 0.6 to 1.1 eV too narrow, and can close."], "caution": "Some of these results are doubtful; see the notes after them.", "values": {"host_band_gap_eV": 2.21, "stable_charges": null, "transition_levels": [{"charges": "+1/-1", "above_valence_band_eV": null, "below_conduction_band_eV": null}]}, "structure": {"cell": {"a": 6.389, "c": 15.718}, "sites": [["Ba", "3a", 0.4261, 0, "1/3"], ["Cu", "6c", 0.0635, 0.4321, 0.4214], ["Sn", "3b", 0.2945, 0, "5/6"], ["S", "6c", 0.0601, 0.5582, 0.0469], ["S", "6c", 0.1124, 0.7653, 0.502]], "relaxed_in": "r²SCAN", "starting_structure": "a calculated one from the Materials Project"}, "ground_state": {"method": "r²SCAN", "program": "our DFT code", "energy_above_hull_meV_per_atom": 0, "magnetic_order": "none"}, "notes_on_the_results": {"notes": ["VASP then ran DD-RSH-CAM on five of the defect's structures and on the perfect cell, with the atoms held. Those are the states that were stable in r²SCAN or might become so, with any other spin that lay lowest in PBEsol but that neither of the two could hold, and the hybrid hasn't tested any other charge. The valence-band top is the perfect cell's highest level, moved by r²SCAN's step from its k-point to the true top, and the gap of 2.2 eV is DD-RSH-CAM's by our DFT code. These values leave out spin–orbit coupling, which narrows the ground state's gap by 0.02 eV. DD-RSH-CAM's share of exact exchange falls from 100% at short range to 13% at long range, which is the inverse of the crystal's electronic permittivity, and is half way between at 0.4 Å. In our tests DD-RSH-CAM gives Cu₂O its measured gap, but makes those of CuCl, CuBr and CuI 0.5 to 0.8 eV too wide.", "The study in r²SCAN has these doubts. At a charge of −1, but for the move of the conduction-band bottom to HSE06's, electrons are bound hardly more deeply than in the perfect crystal, if at all, and may lie on the host. So that charge isn't counted. Whether a charge more negative than 0 is stable isn't known, since that turns on an energy that this method can't give. The hybrid ran only on its structures, so a level beside a charge of −1 isn't settled here either.", "As the Fermi level rises through the gap, the defect's charge seems to go from +1 to −1. (+1/−1) isn't settled: at a charge of 0, the search for a trapped electron found only one that has at most a quarter of its orbital on any one atom, and whose depth this method can't give. Whatever that state's energy, the charges +1 and −1 cross 2.15 eV above the valence-band top and 0.06 eV below the conduction-band bottom, so the donor level is at least that deep. The charge of −1 may not be stable at all, since the state at a charge of 0 may lie lower.", "Counting from the valence-band top, the study from r²SCAN's energies, in HSE06's gap of 1.6 eV, has (+1/−1) unsettled at 1.44 eV. Not all of that study's levels are settled.", "At a charge of +1, it has 8 S at 3.03 to 3.17 Å and 6 Cu at 3.46 to 3.90 Å, where Ba had 8 S at 3.21 to 3.32 Å and 6 Cu at 3.47 to 3.87 Å. At a charge of −1, it has 8 S at 2.83 to 3.18 Å and 6 Cu at 3.33 to 4.04 Å, where Ba had 8 S at 3.21 to 3.32 Å and 6 Cu at 3.47 to 3.87 Å, and one S atom has moved 1.3 Å off its site.", "At a charge of −2, DD-RSH-CAM leaves a force of 0.8 eV/Å, net of any in the perfect cell, on an atom of a localised state that misses being stable by 0.19 eV, so that state might gain up to some tenths of an eV by relaxing.", "These further numbers aren't settled. By DD-RSH-CAM's own states, at +1, 0, −1, −2 and −3, (+1/0) lies 0.16 eV inside the conduction band."]}, "run_times": {"this_property": ["Our DFT code, r²SCAN DFPT permittivity and Born charges with their ground state (24 atoms, 72 k-points, further k-points of its own for the field's response): 3.2 min on 16 vCPUs (AMD EPYC).", "Our DFT code, RPA@r²SCAN dielectric matrix at one q-point with its ground state (24 atoms, 4 k-points, 2,318 empty bands, 100 eV screening cutoff): 2.2 min on 16 vCPUs (AMD EPYC).", "Our DFT code, DD-RSH-CAM single point (24 atoms, 36 k-points): 4.9 min on 16 vCPUs (AMD EPYC).", "Our DFT code, DD-RSH-CAM's screened stand-in single point with band energies (24 atoms, 36 k-points, bands at 1 k-point): 5.8 min on 16 vCPUs (AMD EPYC).", "Our DFT code, HSE06 single point with band energies (24 atoms, 36 k-points, bands at 1 k-point): 5.0 min on 16 vCPUs (AMD EPYC).", "Our DFT code, r²SCAN single point with band energies (24 atoms, 50 k-points, bands at 4 k-points): 34 s on 4 vCPUs (AMD EPYC).", "Our DFT code, r²SCAN DFPT Γ-point phonons, permittivity and Born charges with their ground state (24 atoms, 72 k-points, further k-points of its own for the field's response): 6.9 min on 16 vCPUs (Intel Xeon 6975P-C).", "pydefect, finite-size charge corrections, 31 runs: 2 to 5 s each on 4 vCPUs (AMD EPYC), summing to 88 s.", "Its runs, timed or not, include those on the perfect crystal, and the semilocal search for the defect's structures."]}}